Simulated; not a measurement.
{"formula": "Ir3Cu", "space_group": "R-3m", "property": "orbital make-up of the electronic states", "method": {"name": "r²SCAN, with Löwdin's projections of the states", "program": "our DFT code", "known_error": "In our tests on 61 crystals, our DFT code and VASP agreed within 0.05 eV on a centre and 1 point on a share nine times in ten, but another choice of orbitals often changes a share by 10 to 60% of itself, and typically moves a centre by 0.1 eV, or by 0.3 for an early metal's d and 0.7 for a metal's p."}, "notes": ["Our DFT code projects the states on free atoms' orbitals, made orthogonal by Löwdin's method, and our own script averages over energy, so counts and shares are approximate.", "A shell's centre is the mean energy of the middle 80% of its filled states, over all its element's atoms, and its marks are the means around their 10% and 90% points. Its count includes its share of the bonds, so a formally empty shell has one too.", "Energies are from the Fermi level, and states are counted down to −12 eV. A shell may have gaps between its marks, so its centre is a mean and needn't be a level. Weight in a distant band can pull a mark far out, and the centre too.", "Densities of states are of both spins, and are converged to about 5%, except beside narrow peaks and in dips. Those at the Fermi level are averaged over about 0.1 eV, so beside a steep edge they take in its tail.", "The rest of the states lies in shells that aren't named, such as most elements' outer s, or in no orbital, as between the atoms. Most metals' empty p shells aren't projected on, so their neighbours' counts and shares take in part of that weight.", "These states are calculated without spin–orbit coupling, which would split Ir 5d."], "structure": {"cell": {"a": 2.704, "c": 25.906}, "sites": [["Ir", "3a", 0, 0, 0], ["Ir", "6c", 0, 0, 0.2483], ["Cu", "3b", 0, 0, 0.5]], "relaxed_in": "r²SCAN", "starting_structure": "a calculated one from the Alexandria database"}, "values": {"filled_shells": {"Ir 5d": {"electrons_per_atom": 7.9, "centre_eV": -3.83, "lower_mark_eV": -6.9, "upper_mark_eV": -0.8}, "Cu 3d": {"electrons_per_atom": 9.7, "centre_eV": -2.93, "lower_mark_eV": -4.6, "upper_mark_eV": -1.5}}, "states_at_the_fermi_level_per_eV_per_atom": 0.71, "mean_states_per_eV_per_atom_in_ranges_from_the_fermi_level": {"−1.5 to 0 eV": 0.96, "−0.3 to 0 eV": 0.74, "0 to 0.3 eV": 0.85, "0 to 1.5 eV": 0.8}, "shares_at_the_fermi_level_percent": {"Ir 5d": 85, "Cu 3d": 7, "the rest": 8}, "states_at_the_fermi_level_per_eV_per_atom_of_its_element": {"Ir 5d": 0.8, "Cu 3d": 0.2}}, "ground_state": {"method": "r²SCAN", "program": "our DFT code", "energy_above_hull_meV_per_atom": 42, "magnetic_order": "none"}, "notes_on_the_results": {"notes": ["Within 1.5 eV of the Fermi level the density of states, per eV and atom and averaged over about 0.1 eV, is highest (1.38) at −1.40 eV. Within 1.5 eV of the Fermi level it is lowest (0.36) at the upper end of that range."]}, "run_times": {"this_property": ["Our DFT code, r²SCAN single point with density of states (4 atoms, 15×15×15 k-mesh, 28×28×28 k-mesh for the density of states): 23 s on 16 vCPUs (AMD EPYC)."]}}